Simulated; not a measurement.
{"material": "amorphous Hf₉₅Zr₅ oxide", "family": "amorphous high-κ oxides", "design": {"base": "Hf", "second": "Zr", "second_percent": 5, "third": null, "third_percent": 0, "fourth": null, "fourth_percent": 0, "nitrogen": 0}, "nominal_atomic_percent": {"Hf": 31.67, "O": 66.67, "Zr": 1.67}, "method": "One cell of this glass, which learned potentials quenched from the melt and DFT then relaxed. One cell's values scatter about the glass's. Springs kept the hot anions from pairing. So fast a quench leaves more disorder than a real glass has, and the composition may really crystallise or unmix. VASP then calculated the cells in r²SCAN+rVV10 at one k-point, without spin. A cell counts as relaxed if no force is over 0.15 eV/Å. A learned potential proposes how the ions follow a strain or a field, and directions in which it slides are pinned. That can leave one cell's modulus a fifth too high. The moduli are Voigt's averages, an upper bound. Neighbours are counted within 1.32 times the cation's usual distance to its three nearest anions, and their means are over the cations. The mean bond length averages each kind of bond's median. The formation energy is from the elements' crystals and molecules, whose runs had their own cutoff and k-meshes, with no correction. The electrons' responses are plain r²SCAN's. The spectrum is of independent electrons on a finer mesh, with the empty bands raised by HSE06's shift. Tauc's line is fitted where α is 30,000 to 200,000 per cm, and no gap is given where it ends well below the cells' lowest transitions. The index is at 633 nm, from ε∞ in a finite field, with that spectrum's dispersion.", "check_against_measurements": {"summary": "Against measurements on dense films and bulk glasses of oxides and oxynitrides, this method's mean error, and its root-mean-square error in a change, were: density 1% low and 5% (45 cases); Young's modulus 18% low and 21% (29 cases); index 1% high and 3% (34 cases); dielectric constant κ 3% low and 37% (76 cases); Tauc gap 13% low and 23% (31 cases, and 1 with no value). Over amorphous materials of all sorts, they were 1% high and 2% for 50 bond lengths, and 1% high and 13% for 53 coordination numbers. No formation energy or thermal conductivity was compared.", "properties": {"density": {"bar": "met", "least_change_taken_as_resolved": "12%"}, "Young's modulus": {"bar": "missed, with an error in a change of 21% (23% among films), against a bar of 11% and 64% for predicting no change", "least_change_taken_as_resolved": "26%"}, "refractive index": {"bar": "missed, with an error in a change of 4.1% among films, against a bar of 3.5% and 19% for predicting no change", "least_change_taken_as_resolved": "7%"}, "dielectric constant κ": {"bar": "missed, with an error in a change of 37% (45% among films), against a bar of 15% and 90% for predicting no change", "least_change_taken_as_resolved": "57%"}, "Tauc gap": {"bar": "missed, with an error in a change of 23%, against a bar of 9% and 39% for predicting no change", "least_change_taken_as_resolved": "26%"}, "mean bond length": {"bar": "missed, with an error in a change of 2.7% among films, against a bar of 2% and 22% for predicting no change", "least_change_taken_as_resolved": "4%"}, "mean coordination number": {"bar": "missed, with an error in a change of 13% (15% among films), against a bar of 10% and 69% for predicting no change", "least_change_taken_as_resolved": "17%"}}}, "atoms_in_the_cell": {"Hf": 31, "O": 66, "Zr": 2}, "density_g_per_cm3": 9.363, "youngs_modulus_gpa": 143.939, "mean_coordination": 6.485, "mean_bond_length_angstrom": 2.118, "formation_energy_ev_per_atom": -3.721, "static_dielectric_constant": 19.936, "refractive_index": 2.109, "tauc_gap_ev": 5.277, "bulk_modulus_gpa": 145.981, "shear_modulus_gpa": 53.883, "electronic_dielectric_constant": 4.318, "hse06_gap_between_levels_at_gamma_ev": 5.123, "failures": [], "structure_from_the_learned_potential": {"cubic_cell_side_angstrom": 10.659, "positions_angstrom": {"Hf": [[1.018, 8.085, 4.5], [9.667, 1.43, 10.007], [0.784, 6.468, 7.376], [8.878, 8.159, 6.026], [3.91, 8.988, 10.203], [4.494, 1.663, 7.324], [9.494, 8.869, 8.93], [6.004, 2.803, 10.038], [3.449, 4.302, 1.186], [0.319, 2.381, 2.561], [1.413, 10.049, 7.637], [2.594, 1.195, 10.447], [4.657, 1.134, 2.391], [10.578, 0.61, 5.133], [3.745, 10.033, 5.113], [5.983, 4.873, 3.256], [0.932, 6.977, 0.166], [8.973, 4.898, 1.781], [7.181, 1.092, 5.283], [4.09, 7.833, 2.355], [5.734, 8.075, 7.758], [9.284, 4.53, 8.816], [6.798, 6.546, 0.131], [7.861, 1.829, 2.111], [10.031, 9.488, 2.183], [2.978, 3.462, 4.339], [4.061, 5.507, 8.888], [7.156, 9.824, 0.197], [3.823, 6.588, 5.342], [1.475, 3.115, 7.478], [6.828, 8.499, 3.749]], "O": [[8.976, 0.4, 1.069], [5.697, 9.394, 9.363], [4.818, 8.464, 5.981], [5.363, 6.978, 3.837], [9.434, 7.093, 7.758], [0.115, 0.034, 9.135], [2.632, 5.409, 10.436], [7.365, 4.196, 4.674], [5.344, 0.42, 5.858], [5.171, 3.788, 8.288], [2.201, 7.486, 6.29], [2.009, 3.457, 2.396], [6.142, 6.417, 8.947], [7.568, 9.795, 5.09], [0.002, 4.466, 6.823], [2.768, 7.856, 0.815], [3.299, 10.651, 7.03], [0.78, 2.509, 4.633], [4.959, 6.12, 6.953], [7.93, 9.094, 2.175], [5.226, 4.713, 10.658], [10.111, 9.644, 6.886], [9.008, 1.488, 3.708], [7.962, 8.055, 10.244], [3.038, 8.196, 4.014], [0.934, 8.166, 8.637], [3.83, 7.553, 8.834], [4.054, 2.395, 0.629], [4.814, 4.649, 4.968], [2.394, 5.327, 4.584], [10.553, 2.966, 8.952], [5.062, 9.634, 3.258], [6.391, 1.395, 3.479], [2.604, 10.179, 9.372], [8.168, 4.576, 7.119], [9.924, 9.24, 4.316], [10.478, 6.867, 5.507], [7.333, 6.143, 2.157], [7.059, 3.65, 1.878], [2.406, 5.064, 7.752], [5.251, 1.291, 9.095], [7.691, 7.12, 4.857], [0.188, 5.745, 9.318], [3.706, 10.537, 1.04], [8.287, 10.551, 9.403], [7.969, 2.762, 9.567], [3.142, 2.835, 6.247], [9.469, 2.929, 1.21], [4.218, 5.805, 2.185], [9.825, 4.147, 3.455], [2.742, 2.297, 8.799], [10.646, 5.763, 1.335], [10.343, 8.617, 0.258], [1.583, 9.926, 5.338], [8.32, 5.258, 10.457], [6.261, 2.482, 6.501], [8.989, 1.863, 6.084], [7.577, 8.661, 7.526], [0.875, 1.607, 0.607], [6.37, 1.041, 0.888], [4.56, 3.319, 2.895], [0.867, 1.256, 6.88], [0.494, 0.392, 2.984], [3.409, 1.116, 3.915], [0.697, 8.02, 2.536], [5.551, 8.165, 0.928]], "Zr": [[6.248, 4.467, 6.548], [9.33, 3.751, 5.379]]}}, "structure_relaxed_by_dft": {"cubic_cell_side_angstrom": 10.629, "positions_angstrom": {"Hf": [[1.015, 8.038, 4.474], [9.65, 1.421, 9.979], [0.795, 6.429, 7.356], [8.858, 8.121, 6.016], [3.907, 8.97, 10.162], [4.483, 1.661, 7.305], [9.455, 8.848, 8.913], [5.991, 2.8, 10.029], [3.423, 4.296, 1.172], [0.314, 2.387, 2.566], [1.429, 9.968, 7.605], [2.578, 1.185, 10.413], [4.642, 1.135, 2.378], [10.546, 0.59, 5.139], [3.73, 10.018, 5.083], [5.964, 4.862, 3.239], [0.939, 6.971, 0.147], [8.954, 4.89, 1.762], [7.167, 1.098, 5.275], [4.063, 7.819, 2.336], [5.727, 8.061, 7.728], [9.27, 4.515, 8.779], [6.772, 6.518, 0.137], [7.834, 1.828, 2.113], [9.989, 9.457, 2.176], [2.978, 3.47, 4.324], [4.054, 5.496, 8.853], [7.129, 9.795, 0.208], [3.81, 6.585, 5.327], [1.468, 3.078, 7.449], [6.778, 8.484, 3.776]], "O": [[8.942, 0.396, 1.082], [5.688, 9.383, 9.328], [4.85, 8.451, 5.923], [5.334, 6.96, 3.814], [9.409, 7.048, 7.749], [0.124, 0.023, 9.101], [2.619, 5.408, 10.392], [7.334, 4.157, 4.645], [5.329, 0.429, 5.828], [5.16, 3.785, 8.266], [2.2, 7.51, 6.298], [2.004, 3.459, 2.402], [6.131, 6.401, 8.915], [7.571, 9.773, 5.096], [10.628, 4.439, 6.819], [2.761, 7.836, 0.794], [3.302, 10.608, 7.006], [0.757, 2.52, 4.653], [4.955, 6.124, 6.924], [7.892, 9.075, 2.197], [5.203, 4.713, 0.001], [10.099, 9.595, 6.856], [8.968, 1.534, 3.74], [7.934, 8.031, 10.224], [3.032, 8.179, 4.006], [0.937, 8.112, 8.647], [3.827, 7.54, 8.789], [4.033, 2.387, 0.623], [4.781, 4.649, 4.948], [2.359, 5.343, 4.571], [10.543, 2.95, 8.934], [5.035, 9.625, 3.243], [6.367, 1.391, 3.472], [2.599, 10.154, 9.33], [8.145, 4.554, 7.087], [9.896, 9.184, 4.295], [10.45, 6.825, 5.504], [7.316, 6.131, 2.158], [7.02, 3.642, 1.845], [2.413, 5.05, 7.702], [5.245, 1.29, 9.078], [7.635, 7.086, 4.878], [0.2, 5.71, 9.294], [3.69, 10.501, 1.025], [8.264, 10.526, 9.384], [7.955, 2.749, 9.548], [3.137, 2.822, 6.22], [9.44, 2.921, 1.21], [4.196, 5.794, 2.171], [9.807, 4.141, 3.435], [2.746, 2.3, 8.775], [10.626, 5.748, 1.323], [10.295, 8.597, 0.257], [1.577, 9.893, 5.301], [8.296, 5.244, 10.419], [6.245, 2.479, 6.488], [8.972, 1.838, 6.11], [7.58, 8.636, 7.534], [0.866, 1.597, 0.623], [6.345, 1.039, 0.891], [4.55, 3.314, 2.875], [0.892, 1.22, 6.868], [0.457, 0.399, 2.994], [3.382, 1.132, 3.9], [0.721, 8.004, 2.507], [5.536, 8.149, 0.921]], "Zr": [[6.232, 4.462, 6.525], [9.316, 3.717, 5.352]]}}, "run_times": ["melt and quench on the learned potential PET-MAD-S 1.6, 4 runs (99 atoms): 4,427 to 6,131 s each on 4 vCPUs (AMD EPYC).", "r²SCAN+rVV10 relaxation in VASP, 6 runs (99 atoms): 254 to 1,139 s each on 16 vCPUs (AMD EPYC, Intel Xeon).", "r²SCAN response to a field in VASP, 4 runs (99 atoms): 843 to 1,996 s each on 16 vCPUs (AMD EPYC, Intel Xeon).", "r²SCAN+rVV10 force constants in VASP, 4 runs (99 atoms): 534 to 1,005 s each on 16 vCPUs (AMD EPYC, Intel Xeon).", "r²SCAN+rVV10 elastic constants in VASP, 6 runs (99 atoms): 823 to 1,295 s each on 16 vCPUs (AMD EPYC, Intel Xeon).", "HSE06 levels in VASP, 4 runs (99 atoms): 173 to 1,068 s each on 16 vCPUs (AMD EPYC, Intel Xeon).", "r²SCAN optical spectrum in VASP, 4 runs (99 atoms): 512 to 818 s each on 16 vCPUs (AMD EPYC, Intel Xeon).", "melt and quench on the learned potential PET-MAD-S 1.6 (with VASP's single points, to correct its pressure), 2 runs (99 atoms): 7,315 to 7,684 s each on 4 vCPUs (AMD EPYC)."]}